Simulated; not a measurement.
{"formula": "ScPt2In7", "space_group": "I4/mmm", "property": "electric field gradients and quadrupole couplings", "method": {"name": "r²SCAN", "program": "dft", "known_error": "These runs use's own PAW data, which differ from the ground state's."}, "notes": ["The gradients are for atoms at rest. Vzz is the tensor's principal value of largest size. A coupling is the size of eQVzz/h, for the isotope's tabulated quadrupole moment Q (Stone, IAEA, INDC(NDS)-0833, 2021). A site's number counts its element's sites in the structure's order.", "Spin–orbit coupling is left out, which can move the gradients at and beside Pt and In. In our tests it moved some heavy elements' by next to nothing, and Bi's in Bi₂Se₃ by over half.", "We haven't compared a gradient at Pt with measurement, so the known error doesn't cover it."], "caution": "Some of these results are doubtful; see the notes after them.", "values": {"sites": {"Sc": {"Vzz_1e21_V_per_m2": -1.0, "asymmetry": 0.0, "isotope": "45Sc", "quadrupole_coupling_size_MHz": 5.34, "highest_NQR_line_MHz": 1.14}, "Pt": {"Vzz_1e21_V_per_m2": -1.55, "asymmetry": 0.0, "Vzz_axis": "along c"}, "In1": {"Vzz_1e21_V_per_m2": 17.4, "asymmetry": 0.0, "isotope": "115In", "quadrupole_coupling_size_MHz": 326, "highest_NQR_line_MHz": 54.3}, "In2": {"Vzz_1e21_V_per_m2": 0.87, "asymmetry": 0.0, "isotope": "115In", "quadrupole_coupling_size_MHz": 16.2, "highest_NQR_line_MHz": 2.7}, "In3": {"Vzz_1e21_V_per_m2": 6.13, "asymmetry": 0.05, "isotope": "115In", "quadrupole_coupling_size_MHz": 114, "highest_NQR_line_MHz": 19.1}}}, "structure": {"cell": {"a": 4.43, "c": 22.892}, "sites": [["Sc", "2a", 0, 0, 0], ["Pt", "4e", 0, 0, 0.3208], ["In", "2b", 0, 0, 0.5], ["In", "4d", 0, 0.5, 0.25], ["In", "8g", 0, 0.5, 0.1045]], "relaxed_in": "r²SCAN", "starting_structure": "a calculated one from the Alexandria database"}, "ground_state": {"method": "r²SCAN", "program": "dft", "energy_above_hull_meV_per_atom": 40, "magnetic_order": "none"}, "notes_on_the_results": {"notes": ["By Löwdin's projections in the DFT code, Pt's d orbitals hold 9.13 electrons, and dxy + dx²−y² − (dxz + dyz)/2 − dz² is +0.02, with z along the axis of Vzz. These counts move charge from anions to cations, so they compare only between sites with like neighbours, and to about 0.03 electron. A positive imbalance makes Vzz more positive, but uneven p orbitals, which aren't counted, often outweigh it.", "The gradient at Pt is what is left of large parts that cancel.", "At Sc, In1, In2 and In3, a coarser mesh of k-points may change the gradient by up to a quarter, or by 0.04 × 10²¹ V/m² where it is small."]}, "run_times": {"this_property": ["r²SCAN single point with electric field gradients (10 atoms, 2,048 k-points): 42 s on 4 vCPUs (Intel Xeon).", "r²SCAN single point with electric field gradients on a coarser k-mesh as a check (10 atoms, 800 k-points): 24 s on 4 vCPUs (Intel Xeon).", "r²SCAN single point (10 atoms, 512 k-points): 68 s on 4 vCPUs (Intel Xeon).", "Together these used 8.9 vCPU-minutes."]}}